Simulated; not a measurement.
{"formula": "CaLa2HfO6", "space_group": "R3", "property": "refractive index and optical absorption", "method": {"name": "r²SCAN by independent particles, moved to HSE06's gap, without excitons, local fields, phonons or spin–orbit coupling", "program": "dft", "known_error": "In our tests on 54 crystals with direct gaps over 1.2 eV, it missed the refractive index measured below the gap by 3% on average, while Abbe numbers were about a quarter too high, and absorption near the edge was often only half the measured."}, "notes": ["r²SCAN misplaces the f levels of La, so the transitions from or to them are unreliable.", "The onsets share the error of HSE06's gap. In our tests on 19 crystals other than halides to which it gave over 6 eV, HSE06 missed the measured gap, mostly an edge of absorption, by 0.65 eV on average, and was usually too narrow.", "Coordinates of k are in the reciprocal axes of the conventional cell.", "The remaining notes are on the crystal's structure and ground state.", "The gap in r²SCAN is typically 20 to 30% too narrow, by our tests."], "structure": {"cell": {"a": 5.916, "c": 14.684}, "sites": [["Ca", "3a", 0, 0, 0], ["La", "3a", 0, 0, 0.2313], ["La", "3a", 0, 0, 0.73], ["Hf", "3a", 0, 0, 0.5034], ["O", "9b", 0.0325, 0.7429, 0.597], ["O", "9b", 0.0631, 0.3349, 0.1027]], "relaxed_in": "r²SCAN", "starting_structure": "a calculated one from the Alexandria database"}, "values": {"refractive_index_at_long_wavelengths": 1.98, "electronic_permittivity": 3.94, "refractive_index_at_589_nm": 2.02, "refractive_index_at_589_nm_by_polarisation": {"across c": 2.04, "along c": 1.98}, "birefringence_at_long_wavelengths": 0.05, "birefringence_at_589_nm": 0.052, "abbe_number": 41, "onset_of_direct_absorption_at_1_per_μm_eV": 6.18, "onset_above_band_gap_eV": 0.12, "onset_of_direct_absorption_at_10_per_μm_eV": 6.35, "direct_absorption_at_589_nm_per_μm": 0, "efficiency_of_an_ideal_solar_cell_0.5_μm_thick_by_direct_absorption_percent": 0.0}, "ground_state": {"method": "r²SCAN", "program": "dft", "energy_above_hull_meV_per_atom": 27, "magnetic_order": "none"}, "notes_on_the_results": {"notes": ["Every transition is moved up by 1.01 eV, which makes the least direct gap 6.17 eV, as in HSE06. The band gap in HSE06 is 6.06 eV, and without phonons nothing is absorbed between the two.", "The transition across r²SCAN's least direct gap, at a point near k = (0.5, −0.45, 0.02), is weak: its Kane energy 2|p|²/m is 0.07 eV, as a mean over polarisations (0.09 across c and 0.03 along c). The first transition at that point whose mean Kane energy is 1 eV or more lies 1.04 eV higher.", "The polarisations' onsets lie close together: their spread, from where one reaches 1 per μm to where all do, is 0.01 eV.", "Up to 13 eV, the mean ε₂, smoothed by 0.1 eV, has peaks of 6.0 at 7.2 eV, 5.7 at 9.0 eV and 5.7 at 9.8 eV.", "The remaining notes are on the crystal's structure and ground state.", "The crystal lies 27 meV per atom above another structure of this formula, one from OQMD in space group P2_1/c."]}, "run_times": {"this_property": ["HSE06 single point with band energies (10 atoms, 50 k-points, bands at 5 k-points): 23 s on 16 vCPUs (AMD EPYC).", "r²SCAN single point with independent-particle optics, 2 runs (10 atoms, 5×5×5 k-mesh): 17 s (1 k-point for the optics, 54 empty bands) and 6.2 min (66 empty bands, k·p interpolation between the k-points) on 4 vCPUs (AMD EPYC).", "Together these used 32 vCPU-minutes."]}}